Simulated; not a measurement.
{"formula": "EuAmZrTiO6", "space_group": "F-43m", "property": "Bader charges", "method": {"name": "r²SCAN+U (U = 1.4 eV on Ti), with Bader's analysis of the density", "program": "our DFT code", "known_error": "In our tests on over 100 crystals, our DFT code's and VASP's mean charges of an element differed by 0.01 e in the median, and by about 0.3 e at most, in perchlorates, where our DFT code's match a calculation with all the electrons."}, "notes": ["A Bader charge is not an oxidation state: in a salt it's usually smaller, and in an alloy it also counts how the atoms share the space.", "Our own script averages the atoms' charges, and gives any maximum of the density on a bond between two like atoms of a non-metal or metalloid to those atoms.", "Electrons between the atoms, as in an electride, count as an atom's unless the density has a maximum there.", "The values leave out spin–orbit coupling.", "The remaining notes are on the crystal's structure and ground state.", "Nearly all the compounds of Am from which the hull is built are copies of like elements' compounds, so a missing competing phase is likelier than usual.", "r²SCAN can make the volume of a compound of divalent Eu 5% too small.", "A partly filled 5f shell has several states in r²SCAN, and a calculation can end in one that is up to 0.1 eV per atom above the lowest, with another gap and another ranking of the magnetic orders. In our tests against measurement, r²SCAN bound trivalent americium too weakly, by about 0.8 eV for each Am atom, and tetravalent by 0.4. So it can make americium divalent where it really isn't.", "The ground state's moments on americium are the spins alone, without the orbital moments that spin–orbit coupling brings. In trivalent americium, the usual kind, the orbital moment cancels the spin, so americium may really have no moment.", "r²SCAN+U can choose the wrong magnetic order, or give one to a crystal that really has none."], "caution": "The crystal's structure or ground state is in some doubt; see the notes after the results.", "structure": {"cell": {"a": 8.047}, "sites": [["Eu", "4a", 0, 0, 0], ["Am", "4b", 0.5, 0.5, 0.5], ["Zr", "4c", 0.25, 0.25, 0.25], ["Ti", "4d", 0.75, 0.75, 0.75], ["O", "24g", 0.507, 0.25, 0.25]], "relaxed_in": "r²SCAN+U (U = 1.4 eV on Ti)", "starting_structure": "a guess, made by putting other elements into another crystal's structure, with its cell estimated from like compounds, by learned potentials and a fit to DFT's volumes"}, "values": {"mean_charges_e": {"Eu": 1.65, "Am": 1.67, "Zr": 2.59, "Ti": 2.35, "O": -1.38}, "mean_basin_volumes_Å3": {"Eu": 17.8, "Am": 19.8, "Zr": 9.5, "Ti": 6.7, "O": 12.7}}, "ground_state": {"method": "r²SCAN+U", "program": "our DFT code", "energy_above_hull_meV_per_atom": 62, "magnetic_order": "ferromagnetic"}, "notes_on_the_results": {"notes": ["The remaining notes are on the crystal's structure and ground state.", "r²SCAN puts europium's filled 4f states too high, which often closes a gap, and then makes its magnetic order unreliable. In that functional the crystal's electrons nearly fill whole bands, so the real one may well be a semiconductor. r²SCAN puts the filled 5f levels of americium too high and the empty ones too low, which can close a gap, and then makes its magnetic order unreliable.", "Spin–orbit coupling takes the ground state's density of states at the Fermi level from 0.12 to 0.19 per eV per atom."]}, "run_times": {"this_property": ["Our DFT code, r²SCAN+U single point with Bader charges (10 atoms, 864 k-points, spin-polarised): 4.2 min on 4 vCPUs (Intel Xeon)."]}}